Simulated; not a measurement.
{"formula": "Ag3AuZn2", "space_group": "C2/m", "property": "orbital make-up of the electronic states", "method": {"name": "r²SCAN, with Löwdin's projections of the states", "program": "our DFT code", "known_error": "In our tests on 61 crystals, our DFT code and VASP agreed within 0.05 eV on a centre and 1 point on a share nine times in ten, but another choice of orbitals often changes a share by 10 to 60% of itself, and typically moves a centre by 0.1 eV, or by 0.3 for an early metal's d and 0.7 for a metal's p."}, "notes": ["Our DFT code projects the states on free atoms' orbitals, made orthogonal by Löwdin's method, and our own script averages over energy, so counts and shares are approximate.", "A shell's centre is the mean energy of the middle 80% of its filled states, over all its element's atoms, and its marks are the means around their 10% and 90% points. Its count includes its share of the bonds, so a formally empty shell has one too.", "In our tests against measurement (in arXiv:1505.05245 and arXiv:2007.11150), r²SCAN put the d states of Zn and Cd 1.6 to 3.2 eV too high.", "Energies are from the Fermi level, and states are counted down to −12 eV, or −17 for Zn 3d. A shell may have gaps between its marks, so its centre is a mean and needn't be a level. Weight in a distant band can pull a mark far out, and the centre too.", "Densities of states are of both spins, and are converged to about 5%, except beside narrow peaks and in dips. Those at the Fermi level are averaged over about 0.1 eV, so beside a steep edge they take in its tail.", "These states are calculated without spin–orbit coupling, which would split Au 5d."], "caution": "Some of these results are doubtful; see the notes after them.", "values": {"filled_shells": {"Ag 4d": {"electrons_per_atom": 9.9, "centre_eV": -4.94, "lower_mark_eV": -6.4, "upper_mark_eV": -3.6}, "Au 5d": {"electrons_per_atom": 9.8, "centre_eV": -4.76, "lower_mark_eV": -6.6, "upper_mark_eV": -3.3}, "Zn 3d": {"electrons_per_atom": 10.0, "centre_eV": -7.64, "lower_mark_eV": -7.9, "upper_mark_eV": -6.8}}, "states_at_the_fermi_level_per_eV_per_atom": 0.28, "mean_states_per_eV_per_atom_in_ranges_from_the_fermi_level": {"−1.5 to 0 eV": 0.29, "−0.3 to 0 eV": 0.3, "0 to 0.3 eV": 0.26, "0 to 1.5 eV": 0.24}, "shares_at_the_fermi_level_percent": {"Ag 4d": 7, "Au 5d": 4, "Zn 3d": 1, "the rest": 89}, "states_at_the_fermi_level_per_eV_per_atom_of_its_element": {"Ag 4d": 0.039, "Au 5d": 0.06, "Zn 3d": 0.005}}, "structure": {"cell": {"a": 18.422, "b": 4.543, "c": 4.904, "beta": 103.69}, "sites": [["Ag", "4i", 0.0393, 0, 0.2798], ["Ag", "4i", 0.2863, 0, 0.9238], ["Ag", "4i", 0.368, 0, 0.5104], ["Au", "4i", 0.1244, 0, 0.8444], ["Zn", "4i", 0.2049, 0, 0.3891], ["Zn", "4i", 0.4441, 0, 0.1015]], "relaxed_in": "r²SCAN", "starting_structure": "a calculated one from the Alexandria database"}, "ground_state": {"method": "r²SCAN", "program": "our DFT code", "energy_above_hull_meV_per_atom": 55, "magnetic_order": "none"}, "notes_on_the_results": {"notes": ["Within 1.5 eV of the Fermi level the density of states, per eV and atom and averaged over about 0.1 eV, is highest (0.31) at −0.25 eV. Within 1.5 eV of the Fermi level it is lowest (0.21) at +1.45 eV.", "The rest of the states lies in shells that aren't named, such as most elements' outer s, or in no orbital, as between the atoms. At the Fermi level it is so large that the named shells are a poor description. Most metals' empty p shells aren't projected on, so their neighbours' counts and shares take in part of that weight.", "The remaining notes are on the crystal's structure and ground state.", "The crystal's relaxation began in space group P-1 with 12 atoms in the primitive cell, and ended within 0.03 Å of the higher symmetry of space group C2/m."]}, "run_times": {"this_property": ["Our DFT code, r²SCAN single point with density of states (12 atoms, 256 k-points, 1,680-point k-mesh for the density of states): 2.2 min on 16 vCPUs (Intel Xeon)."]}}